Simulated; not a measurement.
{"formula": "Zr2Ag3Au2", "space_group": "Cmmm", "property": "Mössbauer parameters", "of": {"nucleus": "197Au"}, "method": {"name": "r²SCAN", "program": "dft", "known_error": "Those of linear gold(I) were 11 to 38% too small, and those of square-planar gold(III) up to 1.9 mm/s off, most of all where the measured one is near zero."}, "notes": ["Spin–orbit coupling is left out, which can move the gradients at and beside Au. In our tests it moved some heavy elements' by next to nothing, and Bi's in Bi₂Se₃ by over half.", "The line was fitted to shifts from −1.47 to +2.45 mm/s, so one outside that range may be further off."], "structure": {"cell": {"a": 4.503, "b": 19.918, "c": 2.909}, "sites": [["Zr", "4i", 0, 0.1533, 0], ["Ag", "2a", 0, 0, 0], ["Ag", "4j", 0, 0.4311, 0.5], ["Au", "4j", 0, 0.2901, 0.5]], "relaxed_in": "r²SCAN", "starting_structure": "a calculated one from the Alexandria database"}, "values": {"sites": {"Au": {"isomer_shift_mm_per_s": null, "quadrupole_splitting_mm_per_s": 2.16, "Vzz_1e21_V_per_m2": 20.2, "asymmetry": 0.18, "Vzz_axis": "along c (towards a neighbouring Au)"}}}, "ground_state": {"method": "r²SCAN", "program": "dft", "energy_above_hull_meV_per_atom": 96, "magnetic_order": "none"}, "notes_on_the_results": {"notes": ["The parameters are for atoms at rest. Velocities are for the γ ray of 77.3 keV. The splitting has the sign of eQVzz, for the ground level's tabulated quadrupole moment Q of +547 mb (Stone, IAEA, INDC(NDS)-0833, 2021).", "At Au the isomer shift comes out as +4.35 mm/s.", "By Löwdin's projections in the DFT code, Au's d orbitals hold 9.57 electrons, and dxy + dx²−y² − (dxz + dyz)/2 − dz² is −0.04, with z along the axis of Vzz. These counts move charge from anions to cations, so they compare only between sites with like neighbours, and to about 0.03 electron. A positive imbalance makes Vzz more positive, but uneven p orbitals, which aren't counted, often outweigh it.", "The isomer shift is against a source in Pt, from the density at the nucleus by a straight line that is fitted to the measured shifts of 12 sites. It misses those by nearly a fifth of their range, so the shift isn't given as a value."]}, "run_times": {"this_property": ["r²SCAN single point with electric field gradients (7 atoms, 3,024 k-points): 92 s on 4 vCPUs (Intel Xeon).", "r²SCAN single point with electric field gradients on a coarser k-mesh as a check (7 atoms, 1,408 k-points): 67 s on 4 vCPUs (Intel Xeon).", "r²SCAN single point (7 atoms, 672 k-points): 34 s on 4 vCPUs (AMD EPYC).", "Together these used 13 vCPU-minutes."]}}